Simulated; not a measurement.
{"formula": "Zr2ON2", "space_group": "I4/mmm", "property": "lattice thermal conductivity", "of": {"temperature_K": 300}, "method": {"name": "the phonons' Boltzmann equation with three-phonon, four-phonon and isotope scattering, and wave-like tunnelling between branches, on forces from r²SCAN", "program": "The DFT code, phono3py 4.13 and FourPhonon 1.3, with our own scripts for the force constants", "known_error": "In our test of r²SCAN near 300 K on 44 crystals that are bonded in three dimensions, it lay typically 13% above single crystals' measured values and 50% above polycrystals', and one in ten was off by a factor of 2."}, "notes": ["The conductivity is a mean over directions, for the perfect lattice as it is at 0 K, whether or not that survives to this temperature.", "The force constants were fitted to the forces in 102 randomly displaced supercells, with Born charges found by perturbation theory with r²SCAN.", "The strongest bonds set the cubic forces' share, which says little of a loosely held atom.", "The carriers' medians are weighted by the heat that each mode carries, and that of the free path needn't be the product of the other two. These medians follow whichever modes still carry the heat, so more scattering can raise them.", "Branches are counted from the lowest at each wavevector.", "The phonons' mesh has 2,890 wavevectors, and a listed mode's share of the heat is that of all its equivalent wavevectors together. The modes nearest Γ also stand for the longer waves that the mesh misses, so their shares, and those of the lowest frequencies, depend on the mesh.", "Tunnelling between branches is in the conductivity, and is left out of the shares of the heat and of the medians.", "The grains' walls are taken to scatter every phonon. The values by axis within one grain include tunnelling.", "The crystal is taken as perfectly ordered, and any mixing of its elements on one kind of site, as in a solid solution, would usually lower the conductivity, and greatly if their masses differ widely.", "Wavevectors q are in the reciprocal axes of the conventional cell.", "The remaining notes are on the crystal's structure and ground state.", "The gap in r²SCAN is typically 20 to 30% too narrow, by our tests."], "values": {"conductivity_W_per_m_K": 23, "conductivity_by_axis_W_per_m_K": {"a": 27, "b": 27, "c": 15}, "isotopically_pure_conductivity_W_per_m_K": 23, "conductivity_in_100_nm_grains_W_per_m_K": 11, "conductivity_by_axis_within_one_100_nm_grain_W_per_m_K": {"a": 12, "b": 12, "c": 9.6}, "frequency_below_which_heat_is_carried_in_100_nm_grains_cm-1": {"50%": 101, "90%": 443}, "percent_of_heat_by_the_lowest_three_branches_in_100_nm_grains": 70, "lattice_thermal_diffusivity_mm2_per_s": 13, "isochoric_heat_capacity_MJ_per_m3_K": 1.74, "heat_carriers": {"median_free_path_nm": 120, "median_speed_km_per_s": 4.1, "median_lifetime_ps": 27, "percent_of_heat_capacity_that_carries_half_the_heat": 1.4}, "frequency_below_which_heat_is_carried_cm-1": {"50%": 62, "90%": 275}, "percent_of_heat_by_frequency_cm-1": {"0 to 50": 35, "50 to 100": 36, "100 to 150": 12, "150 to 200": 4, "200 to 250": 2, "250 to 300": 2, "300 to 350": 1, "350 to 400": 2, "400 to 450": 1, "over 450": 5}, "percent_of_heat_by_branch": {"1": 30, "2": 45, "3": 10, "4": 2, "5": 2, "6": 1, "7 to 15": 11}, "modes_that_carry_the_most_heat": [{"branch": 2, "at": "q = (1/17, 0, 1/5)", "equivalent_wavevectors": 8, "frequency_cm-1": 28, "speed_km_per_s": 5.0, "lifetime_ps": 260, "percent_of_heat": 6.3}, {"branch": 2, "at": "q = (1/17, 0, 0)", "equivalent_wavevectors": 4, "frequency_cm-1": 27, "speed_km_per_s": 5.3, "lifetime_ps": 400, "percent_of_heat": 5.4}, {"branch": 1, "at": "q = (1/17, 0, 0)", "equivalent_wavevectors": 4, "frequency_cm-1": 10, "speed_km_per_s": 2.2, "lifetime_ps": 790, "percent_of_heat": 1.8}, {"branch": 1, "at": "q = (1/17, 0, 1/5)", "equivalent_wavevectors": 8, "frequency_cm-1": 25, "speed_km_per_s": 3.5, "lifetime_ps": 140, "percent_of_heat": 1.7}, {"branch": 3, "at": "q = (1/17, 0, 0)", "equivalent_wavevectors": 4, "frequency_cm-1": 32, "speed_km_per_s": 6.3, "lifetime_ps": 85, "percent_of_heat": 1.6}, {"branch": 2, "at": "q = (1/17, 0, 2/5)", "equivalent_wavevectors": 8, "frequency_cm-1": 34, "speed_km_per_s": 4.4, "lifetime_ps": 110, "percent_of_heat": 1.5}, {"branch": 2, "at": "q = (2/17, 0, 1/5)", "equivalent_wavevectors": 8, "frequency_cm-1": 53, "speed_km_per_s": 4.8, "lifetime_ps": 88, "percent_of_heat": 1.4}, {"branch": 2, "at": "q = (1/17, 1/17, 1/5)", "equivalent_wavevectors": 8, "frequency_cm-1": 38, "speed_km_per_s": 4.3, "lifetime_ps": 82, "percent_of_heat": 1.3}], "heat_capacity_weighted_anharmonic_linewidth_percent_of_frequency": 1.9, "cubic_forces_at_classical_thermal_displacements_percent_of_harmonic": 12, "four_phonon_percent_of_heat_carrying_phonons_scattering": 13, "tunnelling_percent_of_conductivity": 1}, "structure": {"cell": {"a": 4.013, "c": 11.053}, "sites": [["Zr", "4e", 0, 0, 0.1776], ["O", "2a", 0, 0, 0], ["N", "4d", 0, 0.5, 0.25]], "relaxed_in": "r²SCAN", "starting_structure": "a calculated one from the Open Quantum Materials Database"}, "ground_state": {"method": "r²SCAN", "program": "dft", "energy_above_hull_meV_per_atom": 53, "magnetic_order": "none"}, "notes_on_the_results": {"notes": ["The conductivity would be 16% higher without four-phonon scattering, and 3% lower in the relaxation-time approximation.", "Our own correction for the longest sound waves, which phono3py's mesh samples poorly, gives 9% of the conductivity.", "By the fitted force constants, the lowest optical mode at Γ is 167 cm⁻¹, moving the atoms mostly perpendicular to c, with 92% of its kinetic energy on O; and the lowest mode of the waves that double the cell, at the zone-boundary point q = (0, 0, 1), is 43 cm⁻¹, moving the atoms mostly perpendicular to c, with 85% of its kinetic energy on Zr and 15% on N. A mode can be low because its atoms are heavy, so these shares needn't show which atom is held most loosely.", "A separate calculation of its harmonic spectrum, by frozen waves, found no imaginary mode at its own wavevectors.", "The remaining notes are on the crystal's structure and ground state.", "The crystal's relaxation began in space group C2/m with 5 atoms in the primitive cell, and ended within 0.03 Å of the higher symmetry of space group I4/mmm.", "The crystal lies 53 meV per atom above another structure of this formula, one from the Materials Project in space group P1."]}, "run_times": {"this_property": ["Drawing of randomly displaced supercells: 1 s on 4 vCPUs (AMD EPYC).", "r²SCAN single point, 106 runs: from 8 s (20 atoms, 6 k-points) to 27 s (30 atoms, 12 k-points) on 4 vCPUs (Intel Xeon), summing to 25 min.", "r²SCAN DFPT permittivity and Born charges with their ground state (5 atoms, 200 k-points, further k-points of its own for the field's response): 23 s on 4 vCPUs (Intel Xeon).", "phono3py and FourPhonon, phonon Boltzmann transport with three-phonon scattering and randomly sampled four-phonon processes, after a fit of force constants to given forces (5 atoms, 2,890 three-phonon q-points): 2.8 min on 16 vCPUs (AMD EPYC).", "Together these used 2.5 vCPU-hours."]}}